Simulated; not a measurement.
{"formula": "HoSnGe", "space_group": "Cmcm", "property": "orbital make-up of the electronic states", "method": {"name": "r²SCAN, with Löwdin's projections of the states", "program": "our DFT code", "known_error": "In our tests on 61 crystals, our DFT code and VASP agreed within 0.05 eV on a centre and 1 point on a share nine times in ten, but another choice of orbitals often changes a share by 10 to 60% of itself, and typically moves a centre by 0.1 eV, or by 0.3 for an early metal's d and 0.7 for a metal's p."}, "notes": ["Our DFT code projects the states on free atoms' orbitals, made orthogonal by Löwdin's method, and our own script averages over energy, so counts and shares are approximate.", "A shell's centre is the mean energy of the middle 80% of its filled states, over all its element's atoms, and its marks are the means around their 10% and 90% points. Its count includes its share of the bonds, so a formally empty shell has one too.", "Energies are from the Fermi level, and states are counted down to −17 eV. A shell may have gaps between its marks, so its centre is a mean and needn't be a level. Weight in a distant band can pull a mark far out, and the centre too.", "Densities of states are of both spins, and are converged to about 5%, except beside narrow peaks and in dips. Those at the Fermi level are averaged over about 0.1 eV, so beside a steep edge they take in its tail.", "The rest of the states lies in shells that aren't named, such as most elements' outer s, or in no orbital, as between the atoms. Most metals' empty p shells aren't projected on, so their neighbours' counts and shares take in part of that weight.", "The d shell of Ho is wide enough to take in part of the neighbours' states, so its weight in the filled states and at the Fermi level can be too high.", "These states are calculated without spin–orbit coupling, which would split Sn 5p.", "The remaining notes are on the crystal's structure and ground state.", "Ho is calculated as trivalent, with its 4f electrons held in the core, so their moment and levels are left out. Its PAW file is pslibrary's, regenerated with an added f projector that was set by agreement with VASP.", "The ground state's values with spin–orbit coupling are our DFT code's without it, plus the changes that VASP finds in r²SCAN, since our DFT code can't add it with our PAW files that hold 4f electrons in the core."], "values": {"filled_shells": {"Ho 5d": {"electrons_per_atom": 2.2, "centre_eV": -2.32, "lower_mark_eV": -7.8, "upper_mark_eV": -0.4}, "Sn 5s": {"electrons_per_atom": 1.4, "centre_eV": -7.25, "lower_mark_eV": -10.1, "upper_mark_eV": -2.8}, "Sn 5p": {"electrons_per_atom": 2.6, "centre_eV": -2.81, "lower_mark_eV": -7.8, "upper_mark_eV": -0.6}, "Ge 4s": {"electrons_per_atom": 1.4, "centre_eV": -8.35, "lower_mark_eV": -10.7, "upper_mark_eV": -3.9}, "Ge 4p": {"electrons_per_atom": 2.8, "centre_eV": -2.68, "lower_mark_eV": -6.6, "upper_mark_eV": -0.9}}, "states_at_the_fermi_level_per_eV_per_atom": 0.39, "mean_states_per_eV_per_atom_in_ranges_from_the_fermi_level": {"−1.5 to 0 eV": 0.56, "−0.3 to 0 eV": 0.42, "0 to 0.3 eV": 0.35, "0 to 1.5 eV": 0.3}, "shares_at_the_fermi_level_percent": {"Ho 5d": 42, "Sn 5p": 32, "Ge 4p": 18, "Sn 5s": 3, "Ge 4s": 2, "the rest": 2}, "states_at_the_fermi_level_per_eV_per_atom_of_its_element": {"Ho 5d": 0.5, "Sn 5s": 0.035, "Sn 5p": 0.37, "Ge 4s": 0.024, "Ge 4p": 0.22}}, "structure": {"cell": {"a": 4.231, "b": 16.469, "c": 4.017}, "sites": [["Ho", "4c", 0, 0.0954, 0.25], ["Sn", "4c", 0, 0.7441, 0.25], ["Ge", "4c", 0, 0.449, 0.25]], "relaxed_in": "r²SCAN", "starting_structure": "a calculated one from the Materials Project"}, "ground_state": {"method": "r²SCAN", "program": "our DFT code", "energy_above_hull_meV_per_atom": 0, "magnetic_order_without_4f_moments": "none"}, "notes_on_the_results": {"notes": ["Within 1.5 eV of the Fermi level the density of states, per eV and atom and averaged over about 0.1 eV, is highest (0.68) at −1.20 eV. Within 1.5 eV of the Fermi level it is lowest (0.23) at +1.15 eV."]}, "run_times": {"this_property": ["Our DFT code, r²SCAN single point with density of states (6 atoms, 9×9×9 k-mesh, 16×16×16 k-mesh for the density of states): 27 s on 16 vCPUs (AMD EPYC)."]}}